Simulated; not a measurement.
{"formula": "SrPd4Sb12", "space_group": "Im-3", "property": "relaxed structure and formation energy", "method": {"name": "r²SCAN+rVV10", "program": "dft"}, "notes": ["A learned potential took the relaxation's first steps, and DFT finished it. No distortion of lower symmetry was looked for, except any that an order of spins or orbitals brings, so the crystal may be unstable against one.", "The values with spin–orbit coupling rest on a further run, with no atom moved. All the others leave it out.", "The hull is built from a list of measured and predicted phases of these elements, in the same method. Most of those were relaxed by a learned potential and then loosely by DFT, which in a few left the potential's cell as it was.", "In our tests the cohesive energies of 22 transition metals missed by 0.4 eV per atom on average, and a compound carries its elements' errors in proportion.", "The states at the Fermi level are averaged over about 0.1 eV.", "The formation energy is relative to fcc Sr (ferromagnetic in r²SCAN+rVV10, unlike the real metal; the moments lower that metal by about 8 meV per Sr atom), fcc Pd (ferromagnetic in r²SCAN+rVV10, unlike the real metal; the moments lower that metal by about 10 meV per Pd atom) and rhombohedral Sb.", "Our list of phases has no other structure of this formula, so none was compared."], "values": {"formation_energy_eV_per_atom": -0.344, "energy_above_hull_meV_per_atom": 50, "cohesive_energy_eV_per_atom": 3.48, "band_gap_eV": 0.0, "states_at_fermi_level_per_eV_per_atom": 0.6, "unenhanced_sommerfeld_coefficient_mJ_per_K2_per_mol_of_atoms": 1.42, "density_g_per_cm3": 7.56, "volume_Å3_per_atom": 25.52, "magnetic_order": "none", "formation_energy_with_spin_orbit_eV_per_atom": -0.339, "band_gap_with_spin_orbit_eV": 0.0, "states_at_fermi_level_with_spin_orbit_per_eV_per_atom": 0.62, "dimensions_of_bonding": 3, "is_polar": false, "nearest_neighbours_Å": {"Pd–Sb": 2.71, "Sr–Sb": 3.61}, "neighbours": {"Sr": "12 Sb at 3.61 Å", "Pd": "6 Sb at 2.71 Å [octahedron, angles 84 to 96°]", "Sb": "2 Pd at 2.71 Å, 2 Sb at 2.96 Å and 1 Sr at 3.61 Å [4 more Sb at 3.60 Å]"}, "lowest_mixture_of_other_formulas": [{"formula": "PdSb2", "space_group": "Pa-3", "share_of_atoms": 0.706, "formation_energy_eV_per_atom": -0.353, "structure_is_from": "the Materials Project"}, {"formula": "SrSb2", "space_group": "P2_1/m", "share_of_atoms": 0.176, "formation_energy_eV_per_atom": -0.818, "structure_is_from": "the Materials Project"}, {"formula": "Sb", "share_of_atoms": 0.118}], "energy_above_that_mixture_meV_per_atom": 50}, "structure": {"cell": {"a": 9.537}, "sites": [["Sr", "2a", 0, 0, 0], ["Pd", "8c", 0.25, 0.25, 0.25], ["Sb", "24g", 0, 0.1553, 0.345]], "relaxed_in": "r²SCAN+rVV10", "before_relaxation": {"source": "a calculated one from the Alexandria database", "space_group": "Im-3", "cell": {"a": 9.642}, "sites": [["Sr", "2a", 0, 0, 0], ["Pd", "8c", 0.25, 0.25, 0.25], ["Sb", "24g", 0, 0.1561, 0.3444]]}}, "notes_on_the_results": {"notes": ["The relaxed crystal is itself among the listed phases, one from Alexandria.", "No lower state came from starting with parallel or opposed spins."], "on_the_method": {"known_error": "On compounds with a large volume per atom in our tests, it missed measured formation enthalpies by 0.06 eV per atom and volumes by 1.7% on average. Its competing phases and elements may have used any of our builds. Put on one zero, their energies agreed within 0.13 meV per atom in nine of ten, but about one magnetic run in fifty ended in another state."}}, "run_times": {"relaxation_and_ground_state": ["The learned potential PET-MAD, first guess at the structure, which DFT may not use (17 atoms): 15 s on 4 vCPUs (AMD EPYC).", "r²SCAN+rVV10 single point, 3 runs (17 atoms): from 14 s (5×5×5 k-mesh, light settings) to 21 s (3×3×3 k-mesh, spin-polarised) on 4 vCPUs (Intel Xeon), summing to 50 s.", "r²SCAN+rVV10 single point, 6 runs: from 8 s (17 atoms, 5×5×5 k-mesh, spin-polarised, light settings) to 52 s (34 atoms, 54 k-points, spin-polarised, light settings) on 16 vCPUs (Intel Xeon), summing to 1.8 min.", "r²SCAN+rVV10 relaxation (17 atoms, 5×5×5 k-mesh, 5 steps): 14 s on 16 vCPUs (Intel Xeon).", "r²SCAN+rVV10 single point with band energies (17 atoms, 5×5×5 k-mesh, bands at 35 k-points): 14 s on 16 vCPUs (Intel Xeon).", "r²SCAN+rVV10 single point with density of states (17 atoms, 4×4×4 k-mesh, 8×8×8 k-mesh for the density of states): 12 s on 16 vCPUs (Intel Xeon).", "r²SCAN+rVV10+SOC single point with density of states (17 atoms, 4×4×4 k-mesh, 8×8×8 k-mesh for the density of states): 20 s on 16 vCPUs (AMD EPYC).", "Together these used 49 vCPU-minutes."]}}